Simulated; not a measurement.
{"formula": "NbPt6Al", "space_group": "P4/mmm", "property": "optical response and colour of a metal", "method": {"name": "r²SCAN", "program": "dft", "known_error": "In our tests on 21 metals, its reflectance near 633 nm missed the measured one by 4 percentage points in the median, but by 19 to 28 in copper, TiN and AuAl₂, and in an earlier test by 38 in VN."}, "notes": ["The spectrum is that of independent particles, without local fields or spin–orbit coupling. The free electrons' damping isn't calculated, but taken as 0.1 eV. The transitions between bands are smeared by 0.1 eV, and their lifetimes, which would smooth peaks and dips, are left out.", "A reflectance is a flat surface's at normal incidence, and the colour is that of its mirror reflection in daylight. They and ε are means over polarisations. The film is free-standing and has that mean ε, and the sunlight is AM1.5G. The sphere is far smaller than the wavelength, and a value for a range is a mean over photon energy.", "The lowest plasmon is taken as the first energy at which ε₁ rises through zero with an ε₂ under 2, or under 5 if that zero is sharp."], "values": {"unscreened_plasma_energy_of_free_electrons_eV": 2.09, "polarisation_of_plasmon_and_onset": "none, as they are those of the mean ε", "lowest_plasmon_eV": null, "interband_onset_eV": null, "reflectance_percent": {"450 nm": 63, "550 nm": 59, "633 nm": 57, "650 nm": 57}, "permittivity_at_633_nm": {"ε1": 14, "ε2": 33}, "interband_ε2": {"0.5 eV": 28, "0.75 eV": 40, "1 eV": 34, "1.25 eV": 33, "1.5 eV": 39, "2 eV": 33, "3 eV": 26, "5 eV": 7.6}, "colour_CIELAB": {"L*": 81, "a*": 0, "b*": -3, "C*": 3}, "sunlight_absorbed_by_an_opaque_piece_percent": 41, "daylight_through_a_10_nm_film_percent": 11, "width_of_hyperbolic_range_eV": 0.0, "absorption_of_a_small_sphere_in_water_um2_per_um3": {"400 to 700 nm": 7.4, "700 to 1350 nm": 2.5}, "mean_interband_ε2_from_800_to_2500_nm": 36}, "structure": {"cell": {"a": 3.941, "c": 7.843}, "sites": [["Nb", "1a", 0, 0, 0], ["Pt", "1c", 0.5, 0.5, 0], ["Pt", "1d", 0.5, 0.5, 0.5], ["Pt", "4i", 0, 0.5, 0.2492], ["Al", "1b", 0, 0, 0.5]], "relaxed_in": "r²SCAN", "starting_structure": "a calculated one from the Alexandria database"}, "ground_state": {"method": "r²SCAN", "program": "dft", "energy_above_hull_meV_per_atom": 8, "magnetic_order": "none"}, "notes_on_the_results": {"notes": ["The free electrons' plasma energy is 2.09 eV (2.0 across c and 2.2 along c). The mean ε₁ first rises through zero at 0.26 eV, but with an ε₂ of 46 that is too damped to count as a plasmon. The mean ε has no plasmon up to 24 eV.", "Up to 8 eV, the mean ε₂ of the transitions between bands has local peaks of 40 at 0.8 eV and 39 at 1.5 eV. It is already over 1 at 0.3 eV, the lowest energy that is looked at, so no onset is given.", "The absorption of a small sphere of it in water has no strong, clear peak between 0.5 and 5 eV, but rises to 71 μm² per μm³ by 5 eV. The sphere's plasmon needs ε₁ near −3.5 and a small ε₂.", "From 7.61 eV to 7.87 eV, ε₁ is negative for one polarisation and positive for another, and that is the widest of several such stretches. But to count as hyperbolic it has to be larger in size than ε₂ in both, and no such range is 0.05 eV wide. Within that stretch it comes nearest at 7.76 eV, where ε is 0.19 + 5.8i across c and −0.51 + 5.5i along c."]}, "run_times": {"this_property": ["r²SCAN single point with independent-particle optics (8 atoms, 486 k-points, 137 bands, k·p interpolation between the k-points): 1.8 min on 4 vCPUs (AMD EPYC)."]}}